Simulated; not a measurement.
{"formula": "AgNpH2Cl8", "space_group": "P-1", "property": "orbital make-up of the electronic states", "method": {"name": "r²SCAN+rVV10, with Löwdin's projections of the states", "program": "our DFT code", "known_error": "In our tests on 61 crystals, our DFT code and VASP agreed within 0.05 eV on a centre and 1 point on a share nine times in ten, but another choice of orbitals often changes a share by 10 to 60% of itself, and typically moves a centre by 0.1 eV, or by 0.3 for an early metal's d and 0.7 for a metal's p."}, "notes": ["Our DFT code projects the states on free atoms' orbitals, made orthogonal by Löwdin's method, and our own script averages over energy, so counts and shares are approximate.", "A shell's centre is the mean energy of the middle 80% of its filled states, over all its element's atoms, and its marks are the means around their 10% and 90% points. Its count includes its share of the bonds, so a formally empty shell has one too.", "Energies are from the valence-band top, and states are counted down to −12 eV, or −17 for Np 6d and Cl 3p. A shell may have gaps between its marks, so its centre is a mean and needn't be a level. Weight in a distant band can pull a mark far out, and the centre too.", "In reality the 5f states of Np are much changed by spin–orbit coupling and by correlation, which are left out, so their figures are only a rough guide.", "The shares of the highest filled and the lowest empty state are means over any states that are degenerate with them. Those within 0.3 eV can differ, since a flatter band nearby can outweigh that state.", "The rest of the states lies in shells that aren't named, such as most elements' outer s, or in no orbital, as between the atoms. Most metals' empty p shells aren't projected on, so their neighbours' counts and shares take in part of that weight.", "The d shell of Np is wide enough to take in part of the neighbours' states, so its weight in the filled states can be too high.", "The remaining notes are on the crystal's structure and ground state.", "A partly filled 5f shell has several states in r²SCAN, and a calculation can end in one that is up to 0.1 eV per atom above the lowest, with another gap and another ranking of the magnetic orders.", "The ground state's moments on neptunium are the spins alone, without the orbital moments that spin–orbit coupling brings. The real moments on neptunium, and their order, may be quite different, or they may vanish.", "r²SCAN puts the filled 5f levels of neptunium too high and the empty ones too low, so the real gap may be much wider than r²SCAN's, as it was by 1.5 to 2 eV in our tests of three dioxides.", "r²SCAN+rVV10 can choose the wrong magnetic order, or give one to a crystal that really has none."], "caution": "The crystal's structure or ground state is in some doubt; see the notes after the results.", "values": {"filled_shells": {"Ag 4d": {"electrons_per_atom": 9.8, "centre_eV": -2.08, "lower_mark_eV": -3.6, "upper_mark_eV": -0.4}, "Np 6d": {"electrons_per_atom": 2.4, "centre_eV": null, "lower_mark_eV": null, "upper_mark_eV": -2.7}, "Np 5f": {"electrons_per_atom": 3.8, "centre_eV": -1.54, "lower_mark_eV": -2.8, "upper_mark_eV": -0.5}, "H 1s": {"electrons_per_atom": 0.4, "centre_eV": -5.94, "lower_mark_eV": -6.1, "upper_mark_eV": -5.5}, "Cl 3p": {"electrons_per_atom": 5.3, "centre_eV": -2.64, "lower_mark_eV": -4.5, "upper_mark_eV": -1.3}}, "shares_within_0.3_eV_of_the_valence_band_top_percent": {"Cl 3p": 52, "Ag 4d": 41, "Np 5f": 6, "the rest": 1}, "shares_within_0.3_eV_of_the_conduction_band_bottom_percent": {"Np 5f": 70, "Cl 3p": 26, "Ag 4d": 2, "the rest": 2}, "shares_of_the_highest_filled_state_percent": {"Cl 3p": 56, "Ag 4d": 44, "the rest": 1}, "shares_of_the_lowest_empty_state_percent": {"Np 5f": 78, "Cl 3p": 21, "the rest": 1}}, "structure": {"cell": {"a": 6.125, "b": 6.447, "c": 7.331, "alpha": 89.79, "beta": 89.95, "gamma": 87.69}, "sites": [["Ag", "1a", 0, 0, 0], ["Np", "1b", 0, 0, 0.5], ["H", "2i", 0.2677, 0.3579, 0.1752], ["Cl", "2i", 0.2492, 0.8279, 0.2624], ["Cl", "2i", 0.2496, 0.8304, 0.7383], ["Cl", "2i", 0.2376, 0.3089, 0.4947], ["Cl", "2i", 0.265, 0.343, -0.0013]], "relaxed_in": "r²SCAN+rVV10", "starting_structure": "a calculated one from the Alexandria database"}, "ground_state": {"method": "r²SCAN+rVV10", "program": "our DFT code", "energy_above_hull_meV_per_atom": 17, "magnetic_order": "antiferromagnetic", "kind_of_order_is_decided_in_this_method": false}, "notes_on_the_results": {"notes": ["Part of Np 6d lies far down, among the s bands, which pull its lower mark down to −15.0 eV, and can pull its centre too, which comes out at −5.78 eV, so neither is given as a value.", "The remaining notes are on the crystal's structure and ground state.", "The magnetic order is undecided, since the lowest states are too close to rank with confidence.", "The gap depends on the order: in r²SCAN+rVV10 and on the same k-points, another state, with a net moment of 2.0 μB per formula unit, has a gap that is 0.07 eV narrower."]}, "run_times": {"this_property": ["Our DFT code, r²SCAN+rVV10 single point with density of states (24 atoms, 4×4×4 k-mesh, 336-point k-mesh for the density of states, spin-polarised): 9.3 min on 16 vCPUs (Intel Xeon)."]}}